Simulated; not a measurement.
{"pair": "Be–C", "atomic_numbers": [4, 6], "series": ["Short-range repulsion between Be and another atom", "Short-range repulsion between C and another atom"], "about": "The energy of two neutral atoms as they're pushed together, over that of the separate atoms in the same method. It sets how an ion scatters and slows in plasma etching, sputtering and implantation. Each value is that of the lowest electronic state found with the nuclei at rest. A real collision can be too fast to stay in that state, and can eject electrons, and in a solid the neighbours change the last few eV.", "method": "All-electron calculations in PySCF, spin-unrestricted, with scalar relativity (spin-free X2C), Gaussian nuclei, density fitting and no spin–orbit coupling. The basis is Dyall's uncontracted all-electron triple-zeta one, to which we added even-tempered diffuse functions, and d and f functions in its gaps. It has no counterpoise correction. Of the functionals, r²SCAN is the main one, and only ωB97M-V has a term for dispersion.", "search": "At each distance r²SCAN searched the spins and the numbers of filled σ, π, δ and φ orbitals, in the like double-zeta basis, with real orbitals and the symmetry C2v. It moved one electron at a time, tried the neighbouring distances' configurations and orbitals, and tried opposite spins on the two atoms. The other methods ranked up to twelve of its configurations within 2 eV of its lowest, in that basis. Its own lowest few and each of theirs were then run in the triple-zeta basis, where each method gives its lowest. They all start from r²SCAN's orbitals, so they can miss a state that it puts higher or lacks, as where Hartree–Fock would part the two spins further, or slide into another of the same symmetry. No solution's stability was tested, so one may be a saddle point, and too high. For each free atom, up to eight within 2 eV were run in every method. A d-block atom was also run from every high-spin filling of its s and d orbitals, and of their hybrids. Under about 100 eV, Hartree–Fock then made a like search of its own for the pair, and gives the lower of its two results. MP2 and CCSD(T) weren't run on that search's states.", "correlated_methods": "CCSD(T) is unrestricted MP2 in the triple-zeta basis, plus the difference between CCSD(T) and MP2 in the double-zeta one, without its highest empty orbitals. For the pair it's the lowest over the configurations that are lowest in r²SCAN, ωB97M-V or MP2. A run with an amplitude over 0.6 has broken down, and isn't counted, for the pair or for an atom. CCSD(T) also needs the same Hartree–Fock determinant in both bases. So under 100 eV it isn't given where a jump in the difference between their MP2 correlation energies suggests otherwise, as at about 0.2% of points. MP2 and CCSD(T) correlate all 10 electrons.", "formulas": "ZBL, Kr–C and Molière aren't calculations of this pair. They're the general screened Coulomb formulas that simulators of sputtering and implantation use, with the last two on Firsov's screening length, as in SDTrimSP's manual (Mutzke et al., report IPP 2019-02).", "numerical_checks": "A sample of 89 pairs was searched again, about twice as widely. Atoms with open d shells are the hardest to search, and there is one such atom in 39 of those pairs, and two in 14. Of the sample's 1845 distances, the second search was over 0.05 eV lower at 5 (at worst by 0.08 eV, for Mg–La at 2.2 Å, or 4% of its energy of 2.11 eV), and the first at 4 (at worst by 0.12 eV, for Br–Zr at 2 Å, or 7.1% of its energy of -1.67 eV). At 24 test geometries of 12 pairs, a much finer grid, exact integrals on the same density, and dropping fewer nearly dependent functions each moved r²SCAN's repulsion by at most 0.004 eV, and at most 0.7%.", "lab_check": "This sort of pair hasn't been checked against measurements, which we have only for pairs of noble gases. Pairs of noble gases missed our check against 26 curves of 14 pairs, which were fitted to the scattering of fast beams between 1954 and 1974, and mostly come from one review (Leonas, Sov. Phys. Usp. 15, 266 (1973)). At the middles of those curves, from 0.4 to 78 eV, r²SCAN's closest approach is off by a mean 5.4% (the mark was 5%, the signed mean is +3.7% and the worst 13%), CCSD(T)'s by 5.4% and the ZBL formula's by 9.7%. In its changes between pairs, of a mean 0.61 Å, r²SCAN is off by 21% (the mark was a third), with the right sign in 219 of the 222 over 0.1 Å.", "free_atoms_in_r²SCAN": {"Be": {"spin": 0, "highest_filled_level_eV": -5.75}, "C": {"spin": 2, "highest_filled_level_eV": -6.57}}, "energies_eV": [{"distance_Å": 0.05, "r²SCAN": 5143.9, "LDA": 5144.5, "PBE0": 5144.6, "ωB97M-V": 5144.3, "Hartree–Fock": 5148.6, "MP2": 5144.3, "CCSD(T)": 5145.4, "ZBL": 4999.2, "Kr–C": 5274.7, "Molière": 5029.1}, {"distance_Å": 0.07, "r²SCAN": 3317.6, "LDA": 3316.9, "PBE0": 3318.3, "ωB97M-V": 3318.3, "Hartree–Fock": 3322.7, "MP2": 3318.3, "CCSD(T)": 3319.4, "ZBL": 3193.0, "Kr–C": 3413.1, "Molière": 3246.1}, {"distance_Å": 0.1, "r²SCAN": 2023.4, "LDA": 2021.4, "PBE0": 2024.4, "ωB97M-V": 2024.7, "Hartree–Fock": 2029.4, "MP2": 2024.8, "CCSD(T)": 2025.9, "ZBL": 1915.3, "Kr–C": 2078.4, "Molière": 1978.6}, {"distance_Å": 0.125, "r²SCAN": 1455.0, "LDA": 1452.3, "PBE0": 1456.0, "ωB97M-V": 1456.6, "Hartree–Fock": 1461.3, "MP2": 1456.9, "CCSD(T)": 1457.9, "ZBL": 1360.0, "Kr–C": 1491.4, "Molière": 1422.4}, {"distance_Å": 0.15, "r²SCAN": 1092.2, "LDA": 1089.3, "PBE0": 1093.2, "ωB97M-V": 1093.8, "Hartree–Fock": 1098.4, "MP2": 1094.2, "CCSD(T)": 1095.2, "ZBL": 1012.5, "Kr–C": 1121.3, "Molière": 1071.3}, {"distance_Å": 0.2, "r²SCAN": 662.0, "LDA": 659.0, "PBE0": 662.6, "ωB97M-V": 663.2, "Hartree–Fock": 667.2, "MP2": 663.5, "CCSD(T)": 664.4, "ZBL": 614.8, "Kr–C": 695.0, "Molière": 665.6}, {"distance_Å": 0.25, "r²SCAN": 424.7, "LDA": 421.9, "PBE0": 425.1, "ωB97M-V": 425.5, "Hartree–Fock": 428.9, "MP2": 425.6, "CCSD(T)": 426.5, "ZBL": 403.9, "Kr–C": 467.0, "Molière": 448.3}, {"distance_Å": 0.3, "r²SCAN": 283.3, "LDA": 280.7, "PBE0": 283.6, "ωB97M-V": 283.9, "Hartree–Fock": 286.9, "MP2": 284.0, "CCSD(T)": 284.7, "ZBL": 279.2, "Kr–C": 331.0, "Molière": 319.0}, {"distance_Å": 0.35, "r²SCAN": 195.5, "LDA": 193.1, "PBE0": 195.8, "ωB97M-V": 196.0, "Hartree–Fock": 198.8, "MP2": 196.0, "CCSD(T)": 196.8, "ZBL": 200.3, "Kr–C": 243.5, "Molière": 236.5}, {"distance_Å": 0.4, "r²SCAN": 139.4, "LDA": 136.9, "PBE0": 139.5, "ωB97M-V": 139.8, "Hartree–Fock": 142.4, "MP2": 139.8, "CCSD(T)": 140.5, "ZBL": 147.8, "Kr–C": 184.3, "Molière": 181.0}, {"distance_Å": 0.45, "r²SCAN": 102.5, "LDA": 100.1, "PBE0": 102.6, "ωB97M-V": 102.8, "Hartree–Fock": 105.3, "MP2": 102.8, "CCSD(T)": 103.5, "ZBL": 111.6, "Kr–C": 142.5, "Molière": 142.0}, {"distance_Å": 0.5, "r²SCAN": 77.64, "LDA": 75.33, "PBE0": 77.66, "ωB97M-V": 77.85, "Hartree–Fock": 80.3, "MP2": 77.94, "CCSD(T)": 78.57, "ZBL": 85.83, "Kr–C": 112.2, "Molière": 113.6}, {"distance_Å": 0.6, "r²SCAN": 47.92, "LDA": 45.91, "PBE0": 47.88, "ωB97M-V": 48.01, "Hartree–Fock": 50.33, "MP2": 48.17, "CCSD(T)": 48.74, "ZBL": 53.15, "Kr–C": 72.28, "Molière": 76.26}, {"distance_Å": 0.7, "r²SCAN": 31.29, "LDA": 29.66, "PBE0": 31.23, "ωB97M-V": 31.29, "Hartree–Fock": 33.49, "MP2": 31.49, "CCSD(T)": 31.99, "ZBL": 34.52, "Kr–C": 48.55, "Molière": 53.52}, {"distance_Å": 0.8, "r²SCAN": 20.42, "LDA": 19.01, "PBE0": 20.33, "ωB97M-V": 20.34, "Hartree–Fock": 22.45, "MP2": 20.52, "CCSD(T)": 20.96, "ZBL": 23.25, "Kr–C": 33.66, "Molière": 38.75}, {"distance_Å": 0.9, "r²SCAN": 12.83, "LDA": 11.52, "PBE0": 12.7, "ωB97M-V": 12.69, "Hartree–Fock": 14.77, "MP2": 12.84, "CCSD(T)": 13.23, "ZBL": 16.12, "Kr–C": 23.94, "Molière": 28.68}, {"distance_Å": 1.0, "r²SCAN": 7.702, "LDA": 6.447, "PBE0": 7.563, "ωB97M-V": 7.533, "Hartree–Fock": 9.458, "MP2": 7.676, "CCSD(T)": 8.017, "ZBL": 11.44, "Kr–C": 17.4, "Molière": 21.58}, {"distance_Å": 1.1, "r²SCAN": 3.533, "LDA": 2.795, "PBE0": 3.617, "ωB97M-V": 3.962, "Hartree–Fock": 4.558, "MP2": 3.939, "CCSD(T)": 4.369, "ZBL": 8.272, "Kr–C": 12.87, "Molière": 16.44}, {"distance_Å": 1.2, "r²SCAN": 0.929, "LDA": 0.252, "PBE0": 1.049, "ωB97M-V": 1.402, "Hartree–Fock": 1.406, "MP2": 1.28, "CCSD(T)": 1.773, "ZBL": 6.075, "Kr–C": 9.667, "Molière": 12.65}, {"distance_Å": 1.3, "r²SCAN": -0.901, "LDA": -1.179, "PBE0": -0.675, "ωB97M-V": -0.141, "Hartree–Fock": -0.509, "MP2": -0.567, "CCSD(T)": -0.049, "ZBL": 4.521, "Kr–C": 7.357, "Molière": 9.806}, {"distance_Å": 1.4, "r²SCAN": -1.968, "LDA": -2.335, "PBE0": -1.726, "ωB97M-V": -1.253, "Hartree–Fock": -1.597, "MP2": -1.611, "CCSD(T)": -1.1, "ZBL": 3.403, "Kr–C": 5.662, "Molière": 7.651}], "closest_approach": {"about": "The turning point of a head-on collision with that energy in the centre-of-mass frame, by interpolating each method's energies.", "values": [{"energy_eV": 1, "distance_Å": {"r²SCAN": 1.197, "LDA": 1.165, "PBE0": 1.202, "ωB97M-V": 1.222, "Hartree–Fock": 1.217, "MP2": 1.213, "CCSD(T)": 1.237, "ZBL": 1.875, "Kr–C": 2.151, "Molière": 2.29}, "formulas'_errors_in_%_of_r²SCAN's_distance": {"ZBL": 56.7, "Kr–C": 79.7, "Molière": 91.4}, "of_the_methods_but_Hartree–Fock": {"spread_in_%_of_r²SCAN's_distance": 6.0, "against_ZBL": "all stop the atoms closer together"}}, {"energy_eV": 3, "distance_Å": {"r²SCAN": 1.117, "LDA": 1.093, "PBE0": 1.121, "ωB97M-V": 1.133, "Hartree–Fock": 1.144, "MP2": 1.131, "CCSD(T)": 1.149, "ZBL": 1.446, "Kr–C": 1.658, "Molière": 1.796}, "formulas'_errors_in_%_of_r²SCAN's_distance": {"ZBL": 29.4, "Kr–C": 48.4, "Molière": 60.8}, "of_the_methods_but_Hartree–Fock": {"spread_in_%_of_r²SCAN's_distance": 4.9, "against_ZBL": "all stop the atoms closer together"}}, {"energy_eV": 10, "distance_Å": {"r²SCAN": 0.952, "LDA": 0.926, "PBE0": 0.949, "ωB97M-V": 0.947, "Hartree–Fock": 0.989, "MP2": 0.951, "CCSD(T)": 0.958, "ZBL": 1.041, "Kr–C": 1.188, "Molière": 1.292}, "formulas'_errors_in_%_of_r²SCAN's_distance": {"ZBL": 9.4, "Kr–C": 24.8, "Molière": 35.8}, "of_the_methods_but_Hartree–Fock": {"spread_in_%_of_r²SCAN's_distance": 3.3, "against_ZBL": "all stop the atoms closer together"}}, {"energy_eV": 30, "distance_Å": {"r²SCAN": 0.71, "LDA": 0.697, "PBE0": 0.709, "ωB97M-V": 0.71, "Hartree–Fock": 0.728, "MP2": 0.711, "CCSD(T)": 0.715, "ZBL": 0.735, "Kr–C": 0.833, "Molière": 0.885}, "formulas'_errors_in_%_of_r²SCAN's_distance": {"ZBL": 3.5, "Kr–C": 17.3, "Molière": 24.6}, "of_the_methods_but_Hartree–Fock": {"spread_in_%_of_r²SCAN's_distance": 2.5, "against_ZBL": "all stop the atoms closer together"}}, {"energy_eV": 100, "distance_Å": {"r²SCAN": 0.4543, "LDA": 0.4502, "PBE0": 0.4544, "ωB97M-V": 0.4548, "Hartree–Fock": 0.4592, "MP2": 0.4548, "CCSD(T)": 0.456, "ZBL": 0.4705, "Kr–C": 0.525, "Molière": 0.531}, "formulas'_errors_in_%_of_r²SCAN's_distance": {"ZBL": 3.6, "Kr–C": 15.6, "Molière": 16.8}, "of_the_methods_but_Hartree–Fock": {"spread_in_%_of_r²SCAN's_distance": 1.3, "against_ZBL": "all stop the atoms closer together"}}, {"energy_eV": 300, "distance_Å": {"r²SCAN": 0.2926, "LDA": 0.2915, "PBE0": 0.2928, "ωB97M-V": 0.2929, "Hartree–Fock": 0.2942, "MP2": 0.2929, "CCSD(T)": 0.2933, "ZBL": 0.2898, "Kr–C": 0.3154, "Molière": 0.3098}, "formulas'_errors_in_%_of_r²SCAN's_distance": {"ZBL": -1.0, "Kr–C": 7.8, "Molière": 5.9}, "of_the_methods_but_Hartree–Fock": {"spread_in_%_of_r²SCAN's_distance": 0.6, "against_ZBL": "all stop the atoms farther apart"}}, {"energy_eV": 1000, "distance_Å": {"r²SCAN": 0.1582, "LDA": 0.1579, "PBE0": 0.1583, "ωB97M-V": 0.1583, "Hartree–Fock": 0.1588, "MP2": 0.1584, "CCSD(T)": 0.1585, "ZBL": 0.1511, "Kr–C": 0.161, "Molière": 0.1566}, "formulas'_errors_in_%_of_r²SCAN's_distance": {"ZBL": -4.5, "Kr–C": 1.8, "Molière": -1.0}, "of_the_methods_but_Hartree–Fock": {"spread_in_%_of_r²SCAN's_distance": 0.4, "against_ZBL": "all stop the atoms farther apart"}}, {"energy_eV": 3000, "distance_Å": {"r²SCAN": 0.0754, "LDA": 0.0754, "PBE0": 0.0754, "ωB97M-V": 0.0754, "Hartree–Fock": 0.0755, "MP2": 0.0754, "CCSD(T)": 0.0754, "ZBL": 0.0732, "Kr–C": 0.077, "Molière": 0.0742}, "formulas'_errors_in_%_of_r²SCAN's_distance": {"ZBL": -2.9, "Kr–C": 2.1, "Molière": -1.6}, "of_the_methods_but_Hartree–Fock": {"spread_in_%_of_r²SCAN's_distance": 0.1, "against_ZBL": "all stop the atoms farther apart"}}]}, "momentum_transfer_cross_section": {"about": "The classical scattering integral of 1 − cos θ over the impact area, at that energy in the centre-of-mass frame, by our own quadrature. A calculated curve counts only where it's positive, so the pair's attraction is left out. The nuclear stopping is the energy that the moving atom loses to one at rest, integrated over the impact area, and so is that area times half its loss in a head-on collision. It's for the elements' mean masses, and leaves out electronic stopping.", "values": [{"energy_eV": 100, "area_Å²": {"r²SCAN": 0.904, "LDA": 0.879, "PBE0": 0.903, "ωB97M-V": 0.903, "Hartree–Fock": 0.937, "MP2": 0.906, "CCSD(T)": 0.912, "ZBL": 0.953, "Kr–C": 1.21, "Molière": 1.3}, "formulas'_errors_in_%_of_r²SCAN's_area": {"ZBL": 5.5, "Kr–C": 33.7, "Molière": 43.4}, "nuclear_stopping": {"Be on C": {"energy_in_the_laboratory_eV": 175, "eV_Å²": {"r²SCAN": 77.5, "ZBL": 81.7}}, "C on Be": {"energy_in_the_laboratory_eV": 233, "eV_Å²": {"r²SCAN": 103.0, "ZBL": 109.0}}}}, {"energy_eV": 300, "area_Å²": {"r²SCAN": 0.384, "LDA": 0.379, "PBE0": 0.384, "ωB97M-V": 0.384, "Hartree–Fock": 0.39, "MP2": 0.384, "CCSD(T)": 0.386, "ZBL": 0.392, "Kr–C": 0.477, "Molière": 0.475}, "formulas'_errors_in_%_of_r²SCAN's_area": {"ZBL": 2.2, "Kr–C": 24.4, "Molière": 23.7}, "nuclear_stopping": {"Be on C": {"energy_in_the_laboratory_eV": 525, "eV_Å²": {"r²SCAN": 98.7, "ZBL": 101.0}}, "C on Be": {"energy_in_the_laboratory_eV": 700, "eV_Å²": {"r²SCAN": 132.0, "ZBL": 134.0}}}}, {"energy_eV": 1000, "area_Å²": {"r²SCAN": 0.13, "LDA": 0.129, "PBE0": 0.13, "ωB97M-V": 0.13, "Hartree–Fock": 0.131, "MP2": 0.13, "CCSD(T)": 0.13, "ZBL": 0.122, "Kr–C": 0.142, "Molière": 0.136}, "formulas'_errors_in_%_of_r²SCAN's_area": {"ZBL": -6.0, "Kr–C": 9.2, "Molière": 4.7}, "nuclear_stopping": {"Be on C": {"energy_in_the_laboratory_eV": 1750, "eV_Å²": {"r²SCAN": 111.0, "ZBL": 104.0}}, "C on Be": {"energy_in_the_laboratory_eV": 2333, "eV_Å²": {"r²SCAN": 148.0, "ZBL": 139.0}}}}, {"energy_eV": 3000, "area_Å²": {"r²SCAN": 0.0365, "LDA": 0.0364, "PBE0": 0.0365, "ωB97M-V": 0.0365, "Hartree–Fock": 0.0367, "MP2": 0.0365, "CCSD(T)": 0.0365, "ZBL": 0.0338, "Kr–C": 0.0382, "Molière": 0.036}, "formulas'_errors_in_%_of_r²SCAN's_area": {"ZBL": -7.3, "Kr–C": 4.8, "Molière": -1.4}, "nuclear_stopping": {"Be on C": {"energy_in_the_laboratory_eV": 5251, "eV_Å²": {"r²SCAN": 93.8, "ZBL": 87.0}}, "C on Be": {"energy_in_the_laboratory_eV": 6998, "eV_Å²": {"r²SCAN": 125.0, "ZBL": 116.0}}}}]}, "electronic_states": {"about": "In r²SCAN. The screening is the energy as a share of the bare nuclei's repulsion. The spin is the excess of electrons with one spin over those with the other, or 2S. Where S² is well over S(S + 1), the determinant mixes several spin states, and its spin needn't be the true ground state's. Other methods' spins are given where their lowest configuration's differs. A dipole is positive if the second atom's end is. The next configuration's energy is over the lowest's, and is given only where one that was run lies within 1 eV. It has to differ in its numbers of σ, π, δ or φ electrons, or of doubly filled orbitals.", "values": [{"distance_Å": 0.05, "screening": 0.744, "electrons": "6 σ, 4 π", "spin": 0, "S²": 0.0, "highest_filled_level_eV": -13.89, "dipole_D": -0.05, "starts_tried": 4}, {"distance_Å": 0.07, "screening": 0.672, "electrons": "6 σ, 4 π", "spin": 0, "S²": 0.0, "highest_filled_level_eV": -13.57, "dipole_D": -0.11, "starts_tried": 5}, {"distance_Å": 0.1, "screening": 0.585, "electrons": "6 σ, 4 π", "spin": 0, "S²": 0.0, "highest_filled_level_eV": -12.97, "dipole_D": -0.23, "starts_tried": 5}, {"distance_Å": 0.125, "screening": 0.526, "electrons": "6 σ, 4 π", "spin": 0, "S²": 0.0, "highest_filled_level_eV": -12.55, "dipole_D": -0.33, "starts_tried": 5}, {"distance_Å": 0.15, "screening": 0.474, "electrons": "6 σ, 4 π", "spin": 0, "S²": 0.0, "highest_filled_level_eV": -12.26, "dipole_D": -0.44, "starts_tried": 5}, {"distance_Å": 0.2, "screening": 0.383, "electrons": "6 σ, 4 π", "spin": 0, "S²": 0.0, "highest_filled_level_eV": -11.98, "dipole_D": -0.66, "starts_tried": 5}, {"distance_Å": 0.25, "screening": 0.307, "electrons": "6 σ, 4 π", "spin": 0, "S²": 0.0, "highest_filled_level_eV": -11.83, "dipole_D": -0.89, "starts_tried": 5}, {"distance_Å": 0.3, "screening": 0.246, "electrons": "6 σ, 4 π", "spin": 0, "S²": 0.0, "highest_filled_level_eV": -11.67, "dipole_D": -1.11, "starts_tried": 5}, {"distance_Å": 0.35, "screening": 0.198, "electrons": "6 σ, 4 π", "spin": 0, "S²": 0.0, "highest_filled_level_eV": -11.45, "dipole_D": -1.34, "starts_tried": 5}, {"distance_Å": 0.4, "screening": 0.161, "electrons": "6 σ, 4 π", "spin": 0, "S²": 0.0, "highest_filled_level_eV": -11.18, "dipole_D": -1.58, "starts_tried": 5}, {"distance_Å": 0.45, "screening": 0.133, "electrons": "6 σ, 4 π", "spin": 0, "S²": 0.0, "highest_filled_level_eV": -10.86, "dipole_D": -1.82, "starts_tried": 5}, {"distance_Å": 0.5, "screening": 0.112, "electrons": "6 σ, 4 π", "spin": 0, "S²": 0.0, "highest_filled_level_eV": -10.5, "dipole_D": -2.06, "starts_tried": 5}, {"distance_Å": 0.6, "screening": 0.0832, "electrons": "6 σ, 4 π", "spin": 0, "S²": 0.0, "highest_filled_level_eV": -9.63, "dipole_D": -2.46, "starts_tried": 5}, {"distance_Å": 0.7, "screening": 0.0634, "electrons": "6 σ, 4 π", "spin": 0, "S²": 0.0, "highest_filled_level_eV": -8.56, "dipole_D": -2.64, "starts_tried": 5}, {"distance_Å": 0.8, "screening": 0.0473, "electrons": "6 σ, 4 π", "spin": 0, "S²": 0.0, "highest_filled_level_eV": -7.49, "dipole_D": -2.58, "starts_tried": 5}, {"distance_Å": 0.9, "screening": 0.0334, "electrons": "6 σ, 4 π", "spin": 0, "S²": 0.0, "highest_filled_level_eV": -6.65, "dipole_D": -2.51, "starts_tried": 7}, {"distance_Å": 1.0, "screening": 0.0223, "electrons": "6 σ, 4 π", "spin": 0, "S²": 0.0, "highest_filled_level_eV": -6.08, "dipole_D": -2.58, "spin_in_other_methods": {"Hartree–Fock": 2}, "next_configuration_eV": 0.15, "starts_tried": 11}, {"distance_Å": 1.1, "screening": 0.0112, "electrons": "7 σ, 3 π", "spin": 2, "S²": 2.01, "highest_filled_level_eV": -5.02, "dipole_D": -4.03, "spin_in_other_methods": {"Hartree–Fock": 4}, "next_configuration_eV": 0.53, "starts_tried": 13}, {"distance_Å": 1.2, "screening": 0.00323, "electrons": "7 σ, 3 π", "spin": 2, "S²": 2.01, "highest_filled_level_eV": -4.7, "dipole_D": -4.11, "spin_in_other_methods": {"Hartree–Fock": 4, "MP2": 4}, "next_configuration_eV": 0.04, "starts_tried": 14}, {"distance_Å": 1.3, "screening": -0.00339, "electrons": "8 σ, 2 π", "spin": 4, "S²": 6.0, "highest_filled_level_eV": -4.73, "dipole_D": 0.9, "next_configuration_eV": 0.39, "starts_tried": 9}, {"distance_Å": 1.4, "screening": -0.00797, "electrons": "8 σ, 2 π", "spin": 4, "S²": 6.0, "highest_filled_level_eV": -4.83, "dipole_D": 0.65, "spin_in_other_methods": {"LDA": 2, "ωB97M-V": 2}, "next_configuration_eV": 0.61, "starts_tried": 9}]}, "convergence_with_the_basis": [{"distance_Å": 0.07, "r²SCAN_eV": {"double_zeta": 3319.1, "triple_zeta": 3317.6, "quadruple_zeta": 3317.4}, "triple_over_quadruple_in_%": 0.0}, {"distance_Å": 0.3, "r²SCAN_eV": {"double_zeta": 284.2, "triple_zeta": 283.3, "quadruple_zeta": 283.3}, "triple_over_quadruple_in_%": 0.0}, {"distance_Å": 0.7, "r²SCAN_eV": {"double_zeta": 31.95, "triple_zeta": 31.29, "quadruple_zeta": 31.26}, "triple_over_quadruple_in_%": 0.1}, {"distance_Å": 1.1, "r²SCAN_eV": {"double_zeta": 3.667, "triple_zeta": 3.533, "quadruple_zeta": 3.52}, "triple_over_quadruple_in_%": 0.4}], "against_VASP": {"about": "How close VASP's PAW files can come. These are other runs than those above: r²SCAN without spin and with Fermi smearing of 0.3 eV, for the pair and its atoms, so that both codes treat spin and occupations alike. The values are free energies. VASP had its PBE-made files, a cubic box of 11 Å and the stated cutoff. Its error is against PySCF with all electrons, and includes those of its frozen cores, its overlapping spheres, its cutoff and its box, and that of PySCF's basis. The box's reached 3.5% in tests with Cs, at 3 eV. VASP's error is given as a percentage only where the all-electron repulsion is over 3 eV. A null is a run that didn't converge or finish, as VASP's may not where its spheres overlap far.", "values": [{"distance_Å": 0.35, "all_electrons_eV": 194.5, "VASP_eV": {"Be and C at 400 eV": 162.0, "Be_sv and C at 400 eV": 250.6, "Be_sv_GW and C_h_GW at 900 eV": 187.8}, "error_in_%": {"Be and C at 400 eV": -16.7, "Be_sv and C at 400 eV": 28.9, "Be_sv_GW and C_h_GW at 900 eV": -3.4}}, {"distance_Å": 0.4, "all_electrons_eV": 138.3, "VASP_eV": {"Be and C at 400 eV": 126.6, "Be_sv and C at 400 eV": 181.0, "Be_sv_GW and C_h_GW at 900 eV": 136.1}, "error_in_%": {"Be and C at 400 eV": -8.5, "Be_sv and C at 400 eV": 30.9, "Be_sv_GW and C_h_GW at 900 eV": -1.6}}, {"distance_Å": 0.45, "all_electrons_eV": 101.5, "VASP_eV": {"Be and C at 400 eV": 99.79, "Be_sv and C at 400 eV": 131.8, "Be_sv_GW and C_h_GW at 900 eV": 101.0}, "error_in_%": {"Be and C at 400 eV": -1.6, "Be_sv and C at 400 eV": 29.9, "Be_sv_GW and C_h_GW at 900 eV": -0.4}}, {"distance_Å": 0.5, "all_electrons_eV": 76.58, "VASP_eV": {"Be and C at 400 eV": 79.23, "Be_sv and C at 400 eV": 96.86, "Be_sv_GW and C_h_GW at 900 eV": 76.84}, "error_in_%": {"Be and C at 400 eV": 3.5, "Be_sv and C at 400 eV": 26.5, "Be_sv_GW and C_h_GW at 900 eV": 0.3}}, {"distance_Å": 0.6, "all_electrons_eV": 46.86, "VASP_eV": {"Be and C at 400 eV": 50.82, "Be_sv and C at 400 eV": 54.12, "Be_sv_GW and C_h_GW at 900 eV": 47.23}, "error_in_%": {"Be and C at 400 eV": 8.4, "Be_sv and C at 400 eV": 15.5, "Be_sv_GW and C_h_GW at 900 eV": 0.8}}, {"distance_Å": 0.7, "all_electrons_eV": 30.23, "VASP_eV": {"Be and C at 400 eV": 32.78, "Be_sv and C at 400 eV": 31.99, "Be_sv_GW and C_h_GW at 900 eV": 30.44}, "error_in_%": {"Be and C at 400 eV": 8.4, "Be_sv and C at 400 eV": 5.8, "Be_sv_GW and C_h_GW at 900 eV": 0.7}}, {"distance_Å": 0.8, "all_electrons_eV": 19.36, "VASP_eV": {"Be and C at 400 eV": 20.65, "Be_sv and C at 400 eV": 19.74, "Be_sv_GW and C_h_GW at 900 eV": 19.49}, "error_in_%": {"Be and C at 400 eV": 6.7, "Be_sv and C at 400 eV": 2.0, "Be_sv_GW and C_h_GW at 900 eV": 0.7}}, {"distance_Å": 0.9, "all_electrons_eV": 11.77, "VASP_eV": {"Be and C at 400 eV": 12.35, "Be_sv and C at 400 eV": 12.09, "Be_sv_GW and C_h_GW at 900 eV": 11.86}, "error_in_%": {"Be and C at 400 eV": 4.9, "Be_sv and C at 400 eV": 2.7, "Be_sv_GW and C_h_GW at 900 eV": 0.8}}, {"distance_Å": 1.0, "all_electrons_eV": 6.583, "VASP_eV": {"Be and C at 400 eV": 6.801, "Be_sv and C at 400 eV": 6.881, "Be_sv_GW and C_h_GW at 900 eV": 6.652}, "error_in_%": {"Be and C at 400 eV": 3.3, "Be_sv and C at 400 eV": 4.5, "Be_sv_GW and C_h_GW at 900 eV": 1.0}}, {"distance_Å": 1.1, "all_electrons_eV": 3.074, "VASP_eV": {"Be and C at 400 eV": 3.12, "Be_sv and C at 400 eV": 3.267, "Be_sv_GW and C_h_GW at 900 eV": 3.126}, "error_in_%": {"Be and C at 400 eV": 1.5, "Be_sv and C at 400 eV": 6.3, "Be_sv_GW and C_h_GW at 900 eV": 1.7}}, {"distance_Å": 1.2, "all_electrons_eV": 0.659, "VASP_eV": {"Be and C at 400 eV": 0.658, "Be_sv and C at 400 eV": 0.767, "Be_sv_GW and C_h_GW at 900 eV": 0.702}}, {"distance_Å": 1.3, "all_electrons_eV": -0.926, "VASP_eV": {"Be and C at 400 eV": -0.932, "Be_sv and C at 400 eV": -0.863, "Be_sv_GW and C_h_GW at 900 eV": -0.892}}, {"distance_Å": 1.4, "all_electrons_eV": -1.92, "VASP_eV": {"Be and C at 400 eV": -1.925, "Be_sv and C at 400 eV": -1.88, "Be_sv_GW and C_h_GW at 900 eV": -1.895}}, {"distance_Å": 1.5, "all_electrons_eV": -2.493, "VASP_eV": {"Be and C at 400 eV": -2.494, "Be_sv and C at 400 eV": -2.471, "Be_sv_GW and C_h_GW at 900 eV": -2.472}}]}, "run_times": ["a free atom's levels in PySCF, in r²SCAN and then Hartree–Fock, to choose its frozen core, 2 runs (1 atoms): 2 s each on 16 vCPUs (AMD EPYC).", "all-electron runs of a free atom in PySCF: a search of its configurations in r²SCAN, and then LDA, PBE0, ωB97M-V, Hartree–Fock, MP2 and CCSD(T), 2 runs (1 atoms): 6 to 8 s each on 16 vCPUs (AMD EPYC).", "all-electron runs of the pair at each distance in PySCF: a search of its configurations in r²SCAN, and then LDA, PBE0, ωB97M-V, Hartree–Fock, MP2 and CCSD(T) (2 atoms): 371 s on 16 vCPUs (AMD EPYC).", "a search of the pair's configurations, in all-electron Hartree–Fock in PySCF (2 atoms): 20 s on 16 vCPUs (Intel Xeon).", "all-electron r²SCAN single points without spin in PySCF, of the pair and its atoms (2 atoms): 21 s on 16 vCPUs (AMD EPYC)."]}